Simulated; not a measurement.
{"formula": "LiCr3Cl8", "space_group": "R-3m", "property": "magnetic ground state among collinear orders", "method": {"name": "r²SCAN+U+rVV10 (U = 1 eV on Cr)", "program": "dft", "known_error": "On oxides and halides with a U in our tests, it told rightly whether a magnet has a net moment or is an antiferromagnet in 158 of 184, missed measured ordered moments by 0.3 μB on average, and gave an order to 10 of 11 that really have none. Its competing phases and elements may have used any of our builds. Put on one zero, their energies agreed within 0.13 meV per atom in nine of ten, but about one magnetic run in fifty ended in another state."}, "notes": ["The moments are spins alone, and a site's is that within a sphere whose radius is about 0.4 of its atom's shortest bond.", "The polarisation is averaged over about 0.1 eV."], "caution": "Some of these results are doubtful; see the notes after them.", "values": {"magnetic_order": "ferromagnetic", "kind_of_order_is_decided_in_this_method": false, "net_moment_μB_per_formula_unit": 11.0, "magnetisation_T": 0.5, "site_moments_μB": {"Cr": 3.27}, "spin_polarisation_at_fermi_level_percent": 100, "whole_band_gap_of_the_insulating_spin_eV": 4.93, "list_of_orders": [{"order": "parallel spins", "energy_meV_per_magnetic_atom": 0}, {"order": "spins opposed in none of the Cr–Cr pairs at 3.57 Å, all at 6.12 Å and none at 6.19 Å", "energy_meV_per_magnetic_atom": 4.0}, {"order": "spins opposed in 2/3 of the Cr–Cr pairs at 3.57 Å, 2/3 at 6.12 Å and 2/3 at 6.19 Å", "energy_meV_per_magnetic_atom": 13.8}, {"order": "spins opposed in 1/3 of the Cr–Cr pairs at 3.57 Å, 1/3 at 6.12 Å and 2/3 at 6.19 Å", "energy_meV_per_magnetic_atom": 15.5}]}, "structure": {"cell": {"a": 7.146, "c": 17.271}, "sites": [["Li", "3a", 0, 0, 0], ["Cr", "9e", 0.5, 0, 0], ["Cl", "6c", 0, 0, 0.2462], ["Cl", "18h", 0.1596, 0.8404, 0.591]], "relaxed_in": "r²SCAN+U+rVV10 (U = 1 eV on Cr)", "starting_structure": "a calculated one from the Alexandria database"}, "ground_state": {"method": "r²SCAN+U+rVV10", "program": "dft", "energy_above_hull_meV_per_atom": 25}, "notes_on_the_results": {"notes": ["By their coarse meshes of k-points, the list's energies can be several meV off.", "The magnetic order is undecided, since the lowest states are too close to rank with confidence. One of them has opposed spins and no net moment, and the values are for another.", "This is the lowest state found from 12 collinear starts. The list's distances and energies, per Cr, are from rougher runs with fewer k-points, on the structure relaxed from parallel spins. With the two compared states relaxed and with the full k-points, the best other state lies 3.9 meV per Cr higher. The list leaves out further states, from +16.7 up.", "The electrons with a U may settle in several states, and this is the lowest that a search found in this cell.", "The ground state's Fermi level lies about 0.3 eV below a gap of about 0.5 eV, with 1 hole between them for every 12 atoms. It is a half-metal, with its gap in the minority spin.", "The crystal comes out as a metal with its U, which suits insulators: a U favours moments, and an order of charges or orbitals that would open a gap can be missed."]}}